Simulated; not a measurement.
{"formula": "AgHgSI", "space_group": "Pmma", "property": "barrier to an ion's migration", "of": {"ion": "Ag", "charge": 1, "mechanism": "interstitial", "path": "the easiest"}, "method": {"name": "r²SCAN+rVV10 in a supercell, on paths from nudged elastic bands in the learned potential PET-MAD", "program": "The DFT code, with UPET 0.3.1 and ASE 3.30 for the paths", "known_error": "For insulators' own interstitials we have compared only four barriers with measurements, and plain r²SCAN was 0.2 to 0.4 eV too low for F in three fluorites, and 0.06 for Ag in AgBr."}, "notes": ["The barrier is the least energy, above the lowest form of one isolated interstitial, at which the hops that were found join into an endless path. The energy to make the interstitial, its binding to other defects, and zero-point motion are left out.", "The supercell has 64 atoms and repeats every 13.5 Å, with the crystal's lattice held. The interstitial is made by adding Ag⁺, against a uniform background charge, so no polaron goes with it.", "Fixed settings of the search for hops, unless a run says otherwise: BFGS relaxes the defect's forms to 0.015 eV/Å or for 150 steps, whichever comes first. Each hop is first relaxed halfway along, in up to 5 of the roomiest ways past the atoms in between. Only hops that may bear on a barrier, and a few more, get a band, by one of those ways. Another way gets one only if its middle lies below that band's top, so a lower way can be missed. A band starts with 5 to 9 images between its ends, and has springs of 1 eV/Å² and the improved tangent. FIRE moves it to 0.3 eV/Å or for 25 steps, and then, with its top image climbing and looser limits for the others, to 0.04 eV/Å or for 80 steps. A band that passes a resting place is split there. A top image that hasn't settled is then moved on its own, by BFGS. A hop is given up if its ends relax to other places, if over 0.12 eV/Å is left on its top image, or if an atom jumps over 2.2 Å between images. In a larger cell BFGS relaxes each form and saddle to 0.01 eV/Å or for 110 steps, with a saddle kept from moving along its unstable mode, or along its band if none is found. It counts as lost there if its fastest atom's distance to one of its 4 nearest neighbours changes by over 0.3 Å. Any band still running 120 minutes into the search is stopped, and so is any relaxation at 180 minutes.", "Fixed settings of the denser bands in PET-MAD: up to 12 hops that still have no saddle, and may decide the easiest path or the barrier that was asked for, get such bands from two starts, and keep the lower. Those have 7 to 35 images between their ends, whatever number the run has set, and springs of 5 eV/Å². FIRE moves them whole for up to 250 steps, and only then do their top images climb, by BFGS. They are given up 220 minutes into the search, and in this potential the search's other two limits on time are 180 minutes longer than usual.", "Fixed settings of DFT's correction of a hop: it takes up to 10 quasi-Newton steps, which start from the potential's force constants and move no atom over 0.2 Å. They end once the next is predicted to change the energy by under 0.02 eV, or 0.06 after the last that is allowed, and that change is added. A saddle whose first forces reach 0.15 eV/Å (rms) is also tested by a step off it, if any step is left.", "The values leave out spin–orbit coupling.", "The remaining notes are on the crystal's structure and ground state.", "r²SCAN+rVV10 puts Cu's and Ag's filled d levels too high, so such a compound's gap is typically 0.6 to 1.1 eV too narrow, and can close."], "caution": "Some of these results are doubtful; see the notes after them.", "values": {"barrier_eV": 0.14, "path_crosses_the_crystal": "along b", "hops_calculated_in_DFT": [{"between": "form B and form C", "length_Å": 1.14, "direction": "along b", "saddle_above_the_lowest_form_eV": 0.1}, {"between": "form D and form D", "length_Å": 1.34, "saddle_above_the_lowest_form_eV": 0.14}, {"between": "form B and form D", "length_Å": 1.32, "saddle_above_the_lowest_form_eV": 0.14}, {"between": "form A and form D", "length_Å": 2.27, "saddle_above_the_lowest_form_eV": 0.14}], "energy_above_the_lowest_form_eV": {"form A": 0.0, "form B": 0.08, "form C": 0.1, "form D": 0.14}, "neighbours_of_the_moving_ion": {"at_the_limiting_saddle": "2 S at 2.68 to 2.76 Å and 2 I at 2.95 to 3.11 Å", "nearest_other_atom_there": "Ag at 3.03 Å", "nearest_S_there_had_they_not_moved": "2.61 to 2.76 Å"}, "by_the_learned_potential_alone": {"barrier_without_size_correction_eV": 0.17, "energies_along_the_limiting_hop_without_size_correction_eV": [0.09, 0.1, 0.13, 0.15, 0.17, 0.17, 0.17], "limiting_hop_bows_by_Å": 0.2}}, "structure": {"cell": {"a": 9.77, "b": 4.659, "c": 10.083}, "sites": [["Ag", "4i", 0.0841, 0, 0.2859], ["Hg", "2b", 0, 0.5, 0], ["Hg", "2f", 0.25, 0.5, 0.7357], ["S", "4j", 0.006, 0.5, 0.7617], ["I", "2e", 0.25, 0, 0.0219], ["I", "2e", 0.25, 0, 0.5149]], "relaxed_in": "r²SCAN+rVV10", "starting_structure": "a measured one from the Crystallography Open Database"}, "ground_state": {"method": "r²SCAN+rVV10", "program": "dft", "energy_above_hull_meV_per_atom": 0, "magnetic_order": "none"}, "notes_on_the_results": {"notes": ["The potential's own figures, the hops' lengths and the neighbours at the saddle come from structures that the learned potential PET-MAD relaxed and DFT didn't. The potential was trained on r²SCAN, and has no notion of charge.", "As the potential relaxes it in this supercell, without DFT, the interstitial can rest in several forms. Form A is at (0.25, 0.50, 0.35), with 2 S at 2.77 Å, 2 I at 2.90 Å and 4 Ag at 2.95 Å. Form B, which is 0.09 eV higher, is at (0.00, 0.24, 0.50), with 2 S at 2.83 Å, 2 I at 2.83 Å and 2 Ag at 2.85 Å. Form C, which is 0.14 eV higher, is at (0.00, 0.00, 0.50), with 2 I at 2.69 Å, 4 S at 3.50 to 3.53 Å and 2 Ag at 2.78 Å. Form D, which is 0.17 eV higher, is at (0.07, 0.50, 0.49), with 2 S at 2.66 to 2.83 Å, 2 I at 2.94 Å and 3 Ag at 3.08 to 3.59 Å.", "For the lowest interstitial, the limiting saddle, 2 of the other forms and 1 of the other saddles, DFT's energy is that of a structure which the potential relaxed and DFT didn't, since DFT's forces on it were already small.", "The barrier isn't corrected for the strain between the defect and its periodic copies, which is often worth 0.1 eV. The potential's correction, from a cell of 320 atoms (20.2 Å), wasn't applied, since not every form and saddle could be followed into that cell.", "On the potential's interstitial and saddle, r²SCAN+rVV10 found forces of 0.03 eV/Å (rms), for which the change from relaxing, under 0.02 eV, was only estimated.", "By the potential alone, on structures that it relaxed and with its size corrections, joining hops into one network in the ab plane takes 0.02 eV more than its own easiest path. The network's highest saddle has no such correction, and can be 0.2 eV off, or more if it was lost in the larger cell by sliding towards a lower way.", "No barrier is given for all three directions, since the search in the learned potential found no path in all three directions among the hops of up to 6.3 Å that it screened. It dropped 1 of those, for lying over about 5 eV halfway or for sliding to another resting place. Longer hops, and paths by way of any but the lowest few resting places, weren't tried.", "To the potential this lattice is squeezed, with a mean pressure of 1.1 GPa, which can shift its own values.", "In the supercell the potential has 0.17 eV for the saddle that limits its own easiest path, and on the same structures, with no atom moved, a second potential, PET-OMat, has 0.17 eV.", "The search follows a limited number of forms and hops, and can miss a lower path. Of 5 candidate hops, 4 were followed to a saddle."]}, "run_times": {"this_property": ["The learned potential PET-MAD, relaxations and nudged elastic bands for an interstitial's hops, then single points of the smaller cell in PET-OMat (65 atoms, at least 4 paths, minima and saddles relaxed again with 321 atoms): 4.6 min on 16 vCPUs (AMD EPYC).", "The learned potential PET-MAD, finite-difference Hessian to precondition DFT's steps, 8 runs (65 atoms): 51 to 64 s each on 4 vCPUs (AMD EPYC), summing to 8.1 min.", "r²SCAN+rVV10 single point, 11 runs (65 atoms, 1 k-point, charged cell): 13 to 18 s each on 16 vCPUs (AMD EPYC), summing to 2.8 min.", "Together these used 2.5 vCPU-hours."]}}